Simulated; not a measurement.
{"formula": "K2(OH)Br", "space_group": "P2_1/m", "property": "relaxed structure and formation energy", "method": {"name": "r²SCAN", "program": "dft", "known_error": "On oxides and halides in our tests, it missed measured formation enthalpies by 0.07 eV per atom and volumes by 1% on average. Its competing phases and elements may have used one too. Put on one zero, their energies agreed within 0.13 meV per atom in nine of ten, but about one magnetic run in fifty ended in another state."}, "notes": ["A learned potential took the relaxation's first steps, and DFT finished it. No distortion of lower symmetry was looked for, except any that an order of spins or orbitals brings, so the crystal may be unstable against one.", "The hull is built from a list of measured and predicted phases of these elements, in the same method. Most of those were relaxed by a learned potential and then loosely by DFT, which in a few left the potential's cell as it was.", "The formation energy leaves out zero-point energy, which matters with so much hydrogen.", "A label such as K1 counts that element's sites, in the structure's order.", "The formation energy is relative to bcc K, O₂ molecules, H₂ molecules and solid Br₂.", "Our list of phases has no other structure of this formula, so none was compared.", "The gap in r²SCAN is typically 20 to 30% too narrow, by our tests."], "values": {"formation_energy_eV_per_atom": -1.657, "energy_above_hull_meV_per_atom": 3, "cohesive_energy_eV_per_atom": 3.3, "band_gap_eV": 4.29, "gap_is_direct": true, "least_direct_gap_eV": 4.29, "density_g_per_cm3": 2.54, "volume_Å3_per_atom": 22.94, "magnetic_order": "none", "dimensions_of_bonding": 3, "is_polar": false, "nearest_neighbours_Å": {"O–H": 0.96, "K–O": 2.55, "H–Br": 3.04}, "neighbours": {"K1": "2 O at 2.75 Å (101° apart) and 4 Br (2 at 3.33, 1 at 3.38 and 1 at 3.46 Å) [KO₂Br₄ octahedron, angles 74 to 101°]", "K2": "3 O (1 at 2.55 and 2 at 2.78 Å) and 3 Br (2 at 3.35 and 1 at 3.51 Å) [KO₃Br₃ octahedron, angles 73 to 102°]", "O": "1 H at 0.96 Å and 5 K (1 at 2.55, 2 at 2.75 and 2 at 2.78 Å)", "H": "1 O at 0.96 Å, facing 2 Br at 3.04 Å (O–H···Br 136°)", "Br": "2 H at 3.04 Å (bonded to other atoms) and 7 K at 3.33 to 3.51 Å"}, "shortest_distances_of_other_pairs_Å": {"K–K": 3.53}, "lowest_mixture_of_other_formulas": [{"formula": "KOH", "space_group": "P2_1/c", "share_of_atoms": 0.6, "formation_energy_eV_per_atom": -1.441, "structure_is_from": "the Materials Project"}, {"formula": "KBr", "space_group": "Fm-3m", "share_of_atoms": 0.4, "formation_energy_eV_per_atom": -1.988, "structure_is_from": "the Materials Project"}], "energy_above_that_mixture_meV_per_atom": 3}, "structure": {"cell": {"a": 6.71, "b": 4.248, "c": 8.47, "beta": 108.15}, "sites": [["K", "2e", 0.205, 0.25, 0.3818], ["K", "2e", 0.2098, 0.25, 0.966], ["O", "2e", 0.8135, 0.25, 0.8281], ["H", "2e", 0.6622, 0.25, 0.7887], ["Br", "2e", 0.6784, 0.25, 0.3]], "relaxed_in": "r²SCAN", "before_relaxation": {"source": "a calculated one from the Materials Project", "space_group": "P2_1/m", "cell": {"a": 6.832, "b": 4.317, "c": 8.593, "beta": 108.15}, "sites": [["K", "2e", 0.2058, 0.25, 0.3838], ["K", "2e", 0.2091, 0.25, 0.9646], ["O", "2e", 0.8142, 0.25, 0.8272], ["H", "2e", 0.6638, 0.25, 0.7887], ["Br", "2e", 0.6806, 0.25, 0.3001]]}}, "notes_on_the_results": {"notes": ["The relaxed crystal is itself among the listed phases, one from the Materials Project, and the Materials Project or the COD lists a sample in its space group.", "No moments survive from a start with parallel spins.", "The band gap is direct, at Γ."]}, "run_times": {"relaxation_and_ground_state": ["r²SCAN single point, 2 runs (10 atoms): 11 s (36 k-points, spin-polarised) and 11 s (180 k-points) on 4 vCPUs (AMD EPYC).", "r²SCAN relaxation (10 atoms, 36 k-points, 4 steps): 8 s on 4 vCPUs (AMD EPYC).", "r²SCAN single point with band energies (10 atoms, 36 k-points, bands at 108 k-points): 11 s on 16 vCPUs (AMD EPYC).", "r²SCAN single point with band energies (10 atoms, 36 k-points, bands at 5 k-points): 8 s on 4 vCPUs (AMD EPYC).", "Together these used 5.5 vCPU-minutes."]}}